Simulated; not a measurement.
{"material": "Be₅Au on β-Ga₂O₃(100)", "family": "contacts to zinc oxide and gallium oxide", "design": {"semiconductor": "beta-Ga2O3", "face": "(100)", "contact": "Be5Au"}, "name": "Be₅Au on β-Ga₂O₃(100)", "semiconductor": "beta-Ga2O3", "semiconductor_face": "(100)", "contact": "Be5Au", "contact_structure": "relaxed from COD 1510596", "contact_space_group": "F-43m", "spin": "none, so any magnetic order is left out", "terminating_element": null, "segregated_element": null, "method": "Periodic cells of alternating semiconductor and contact, each with two interfaces and its own orientation of the contact, which takes the strain. The learned potential PET-MAD chose each cell's endings and arrangement. The DFT code then relaxed all but the semiconductor's middle in r²SCAN (PAW, 480 eV). A barrier joins r²SCAN's Fermi level to the bulk's HSE06 band edges through the electrostatic potential in that middle. It and the interface energy are means of the cell's two interfaces. The interface energy is against the bulk semiconductor and the strained contact, whose strain energy is the learned potential's, at the chemical potentials given, which are in the middle of any range that is left free, and against the pure element for any added atoms. That with no reservoir has each cell at the potentials that favour it least, of those that the two crystals allow. A relaxation has settled once its forces are under 0.12 eV/Å and the next step promises under 0.03 eV, or once they are under 0.35 eV/Å and two steps have gained under 0.03 eV.", "check_against_measurements": {"summary": "This method failed its comparison with measurements on such contacts. Against published electron barriers of 28 contacts on ZnO and β-Ga₂O₃, it was 0.57 eV off (root mean square), and 0.28 eV too low on average. The difference between two contacts was 0.75 eV off, which is worse than the 0.25 eV of predicting none, as it makes barriers vary with the metal far more than measured ones do. Compounds and interface energies are unchecked. That comparison came before the search was made to favour stoichiometric faces, and a rerun of most of its cases was still worse than predicting none. The calculated gaps of ZnO and β-Ga₂O₃ are only 2.50 and 4.19 eV, against a measured 3.35 (as quoted in Allen's thesis, University of Canterbury, 2008) and 4.88 (as quoted by Mock et al., Physical Review B 96, 245205, 2017), so hole barriers are probably too low. So these values are this method's, and aren't known to be a real contact's.", "properties": {}}, "notes": ["every interface is clean and at 0 K; the search lets the outer 3 to 4 Å of each crystal mix, which for a reactive metal can take up most or all of the contact, as that may be only 11 Å thick", "the search is short and can miss the lowest arrangement, and the barriers have no image lowering or band bending", "the k-mesh is shifted to leave out the zone's centre, so states at a band's very edge aren't sampled; a negative barrier means that the Fermi level lies in the band, and its size is rough", "in choosing the cells, any more or less O than a stoichiometric face has was priced at whichever end of the semiconductor's range of chemical potentials favours it least"], "caution": "Some of these results are doubtful; see the notes after them.", "electron_barrier_eV": -0.14, "hole_barrier_eV": 4.33, "hse06_band_gap_eV": 4.19, "interface_energy_J_per_m2": -3.96, "interface_energy_with_no_reservoir_J_per_m2": -1.79, "values_are": "means over the cells", "cells_without_a_result": 0, "barrier_standard_error_eV": 0.34, "barrier_standard_error_is": "from the difference between a cell's two interfaces", "chemical_potentials_against_the_elements_eV": {"Ga": -2.61, "O": -1.74, "Be": -0.05, "Au": -0.27}, "cells": [{"contact_face": "(100)", "contact_strains_percent": [-0.3, -4.8], "area_angstrom2": 35.3, "formula": "Au8Be43Ga35O58", "electron_barrier_eV": -0.19, "hole_barrier_eV": 4.38, "interface_energy_J_per_m2": -3.98, "rough_electron_barriers_at_the_semiconductors_upper_and_lower_faces_from_the_field_in_its_middle_eV": [-0.69, 0.31], "k_mesh": [6, 4, 1], "largest_force_eV_per_angstrom": 0.112, "relaxation_settled": true, "thickest_mixed_layer_angstrom": 3.6, "contact_atoms": 51, "contact_atoms_over_3.6_angstrom_from_the_semiconductors": 25, "structure_from_the_learned_potential": {"lattice_angstrom": [[0.0, 5.808, 0.0], [-6.077, 0.0, 0.0], [-0.569, -2.522, 42.223]], "species": ["Be", "Be", "Be", "Be", "Be", "Be", "Au", "Au", "Be", "Be", "Ga", "Ga", "O", "Be", "Be", "O", "O", "O", "O", "Be", "Be", "Be", "O", "O", "O", "Ga", "Ga", "O", "Ga", "Ga", "O", "O", "O", "O", "Ga", "Ga", "O", "Ga", "Ga", "O", "O", "O", "O", "O", "O", "O", "Ga", "Ga", "Ga", "Ga", "O", "O", "O", "O", "Ga", "Ga", "Ga", "Ga", "O", "O", "O", "O", "O", "O", "O", "O", "Ga", "Ga", "Ga", "Ga", "O", "O", "O", "O", "Ga", "Ga", "Ga", "Ga", "O", "O", "O", "O", "O", "O", "O", "O", "Ga", "Ga", "Ga", "Ga", "O", "O", "O", "O", "Ga", "Ga", "Ga", "Ga", "O", "O", "O", "O", "Be", "Be", "Be", "O", "O", "Be", "O", "O", "O", "Be", "Be", "Be", "Ga", "Be", "Au", "Au", "Be", "Be", "Be", "Be", "Be", "Be", "Be", "Be", "Au", "Au", "Be", "Be", "Be", "Be", "Be", "Be", "Be", "Be", "Be", "Be", "Au", "Au", "Be", "Be", "Be", "Be"], "cartesian_positions_angstrom": [[-1.64, 4.012, -18.544], [-4.627, 1.132, -18.422], [-0.793, 0.404, -17.734], [-2.382, 1.818, -17.668], [-3.888, 3.264, -17.613], [-5.29, 4.86, -17.558], [-0.125, 2.641, -17.15], [-3.042, 5.428, -17.028], [-2.258, 3.203, -16.087], [-4.049, 1.651, -16.056], [-0.724, 4.872, -15.78], [-2.065, 0.999, -14.746], [-4.767, 1.749, -14.673], [-5.77, 0.652, -14.272], [-4.579, 2.823, -13.565], [-2.844, 0.149, -13.122], [-5.503, 0.038, -12.917], [-3.23, 3.229, -12.888], [-5.878, 3.117, -12.757], [-2.442, 4.552, -12.673], [-4.138, 0.622, -12.485], [-5.53, 4.507, -12.258], [-1.679, 4.394, -11.237], [-4.381, 1.415, -11.063], [-1.504, 1.638, -10.982], [-2.978, 2.863, -10.938], [-5.994, 2.589, -10.91], [-4.681, 4.278, -10.919], [-1.552, 0.03, -10.086], [-4.555, 5.733, -9.8], [-0.077, 0.08, -9.002], [-6.052, 2.874, -9.013], [-3.036, 2.933, -9.009], [-2.986, 0.058, -8.958], [-1.507, 2.899, -7.929], [-4.544, 2.906, -7.9], [-4.565, 4.55, -7.108], [-0.025, 5.74, -7.028], [-3.016, 5.727, -7.015], [-1.509, 4.493, -7.024], [-4.556, 1.336, -6.932], [-1.518, 1.342, -6.914], [-3.04, 0.145, -5.08], [0.004, 0.146, -5.082], [-3.038, 2.77, -4.931], [0.0, 2.77, -4.931], [-1.519, 1.561, -4.864], [-4.557, 1.561, -4.864], [-3.038, 4.38, -4.054], [0.0, 4.38, -4.054], [-1.519, 4.423, -3.02], [-4.557, 4.423, -3.02], [-1.519, 1.426, -2.931], [-4.557, 1.426, -2.931], [0.0, 1.469, -1.897], [-3.038, 1.469, -1.897], [-1.519, 4.288, -1.087], [-4.557, 4.288, -1.087], [0.0, 3.079, -1.02], [-3.038, 3.079, -1.02], [0.0, 5.69, -0.913], [-3.038, 5.69, -0.913], [-1.519, 4.504, 0.913], [-4.557, 4.504, 0.913], [-1.519, 1.308, 1.02], [-4.557, 1.308, 1.02], [0.0, 0.099, 1.087], [-3.038, 0.099, 1.087], [-1.519, 2.918, 1.897], [-4.557, 2.918, 1.897], [0.0, 2.961, 2.931], [-3.038, 2.961, 2.931], [0.0, 5.772, 3.02], [-3.038, 5.772, 3.02], [-4.557, 0.006, 4.054], [-1.519, 0.006, 4.054], [0.0, 2.826, 4.864], [-3.038, 2.826, 4.864], [-4.557, 1.616, 4.931], [-1.519, 1.616, 4.931], [-4.553, 4.241, 5.098], [-1.522, 4.242, 5.105], [-6.068, 3.051, 6.937], [-3.048, 3.043, 6.961], [-6.076, 5.651, 7.094], [-3.046, 5.649, 7.11], [-4.561, 4.443, 7.036], [-1.523, 4.444, 7.042], [-6.062, 1.477, 7.883], [-3.051, 1.468, 7.915], [-1.504, 1.504, 8.975], [-4.574, 1.497, 9.039], [-1.512, 4.292, 9.028], [-4.571, 4.325, 9.041], [-6.079, 4.395, 10.022], [-3.042, 4.308, 10.003], [-1.453, 1.443, 10.843], [-4.521, 1.435, 10.939], [-2.89, 0.098, 10.943], [-6.052, 0.131, 11.155], [-3.183, 2.826, 11.162], [-0.16, 2.865, 11.165], [-0.465, 3.602, 12.614], [-2.75, 0.113, 12.591], [-2.808, 2.894, 12.796], [-1.845, 1.554, 12.809], [-4.194, 0.799, 12.821], [-5.503, 5.676, 12.892], [-5.228, 4.153, 13.092], [-1.95, 4.315, 13.013], [-0.002, 0.556, 14.188], [-1.207, 1.407, 14.284], [-4.637, 1.098, 14.372], [-2.191, 4.233, 14.65], [-4.63, 3.783, 14.968], [-2.915, 2.243, 15.395], [-3.421, 0.042, 16.063], [-0.738, 3.036, 16.121], [-4.518, 2.201, 16.755], [-2.934, 3.7, 16.887], [-2.297, 1.63, 17.611], [-5.162, 4.336, 17.652], [-6.024, 2.185, 18.289], [-2.878, 5.188, 18.347], [-1.351, 3.741, 18.359], [-4.479, 0.724, 18.289], [-3.704, 2.953, 19.172], [-0.624, 0.061, 19.184], [-1.411, 2.24, 19.88], [-4.451, 5.151, 19.88], [-5.962, 3.668, 19.893], [-2.922, 0.775, 19.883], [-2.15, 4.412, 20.614], [-5.207, 1.503, 20.672], [-5.953, 5.152, 21.44], [-2.93, 2.235, 21.434], [-1.404, 0.786, 21.445], [-4.445, 3.674, 21.432], [-3.696, 0.047, 22.228], [-0.627, 2.966, 22.219], [-1.412, 5.145, 22.949], [-4.428, 2.239, 23.0], [-5.952, 0.799, 22.968], [-2.913, 3.672, 22.958]]}, "structure_relaxed_in_r2scan": {"lattice_angstrom": [[0.0, 5.808, 0.0], [-6.077, 0.0, 0.0], [-0.644, -2.614, 42.344]], "species": ["Be", "Be", "Be", "Be", "Be", "Be", "Au", "Au", "Be", "Be", "Ga", "Ga", "O", "Be", "Be", "O", "O", "O", "O", "Be", "Be", "Be", "O", "O", "O", "Ga", "Ga", "O", "Ga", "Ga", "O", "O", "O", "O", "Ga", "Ga", "O", "Ga", "Ga", "O", "O", "O", "O", "O", "O", "O", "Ga", "Ga", "Ga", "Ga", "O", "O", "O", "O", "Ga", "Ga", "Ga", "Ga", "O", "O", "O", "O", "O", "O", "O", "O", "Ga", "Ga", "Ga", "Ga", "O", "O", "O", "O", "Ga", "Ga", "Ga", "Ga", "O", "O", "O", "O", "O", "O", "O", "O", "Ga", "Ga", "Ga", "Ga", "O", "O", "O", "O", "Ga", "Ga", "Ga", "Ga", "O", "O", "O", "O", "Be", "Be", "Be", "O", "O", "Be", "O", "O", "O", "Be", "Be", "Be", "Ga", "Be", "Au", "Au", "Be", "Be", "Be", "Be", "Be", "Be", "Be", "Be", "Au", "Au", "Be", "Be", "Be", "Be", "Be", "Be", "Be", "Be", "Be", "Be", "Au", "Au", "Be", "Be", "Be", "Be"], "cartesian_positions_angstrom": [[-1.51, 4.071, -18.56], [-4.556, 1.177, -18.311], [-0.681, 0.458, -17.79], [-2.292, 1.874, -17.714], [-3.822, 3.319, -17.619], [-5.191, 4.908, -17.674], [-0.012, 2.67, -17.189], [-2.956, 5.509, -17.131], [-2.24, 3.348, -16.217], [-3.952, 1.752, -16.051], [-0.569, 4.86, -15.922], [-1.71, 1.204, -15.276], [-4.503, 1.572, -14.52], [-5.863, 0.749, -14.202], [-4.483, 2.693, -13.402], [-2.539, -0.084, -13.293], [-5.292, -0.112, -13.104], [-3.195, 3.169, -12.737], [-5.831, 3.084, -12.75], [-2.303, 4.429, -12.592], [-3.889, 0.36, -13.576], [-5.316, 4.457, -12.29], [-1.625, 4.289, -11.097], [-4.581, 1.58, -10.814], [-1.572, 1.6, -10.876], [-3.09, 2.769, -10.843], [-6.134, 2.705, -10.848], [-4.73, 4.302, -10.851], [-1.575, -0.016, -10.01], [-4.611, 5.832, -9.853], [-0.099, 0.034, -8.914], [-6.143, 2.921, -8.893], [-3.078, 2.945, -8.897], [-3.05, 0.015, -8.917], [-1.57, 2.922, -7.84], [-4.61, 2.929, -7.869], [-4.597, 4.526, -6.952], [-0.047, 5.726, -7.003], [-3.064, 5.725, -7.002], [-1.557, 4.506, -6.899], [-4.583, 1.339, -6.875], [-1.551, 1.335, -6.848], [-3.06, 0.163, -5.02], [-0.011, 0.164, -5.021], [-3.038, 2.77, -4.931], [0.0, 2.77, -4.931], [-1.519, 1.561, -4.864], [-4.557, 1.561, -4.864], [-3.038, 4.38, -4.054], [0.0, 4.38, -4.054], [-1.519, 4.423, -3.02], [-4.557, 4.423, -3.02], [-1.519, 1.426, -2.931], [-4.557, 1.426, -2.931], [0.0, 1.469, -1.897], [-3.038, 1.469, -1.897], [-1.519, 4.288, -1.087], [-4.557, 4.288, -1.087], [0.0, 3.079, -1.02], [-3.038, 3.079, -1.02], [0.0, 5.69, -0.913], [-3.038, 5.69, -0.913], [-1.519, 4.504, 0.913], [-4.557, 4.504, 0.913], [-1.519, 1.308, 1.02], [-4.557, 1.308, 1.02], [0.0, 0.099, 1.087], [-3.038, 0.099, 1.087], [-1.519, 2.918, 1.897], [-4.557, 2.918, 1.897], [0.0, 2.961, 2.931], [-3.038, 2.961, 2.931], [0.0, 5.772, 3.02], [-3.038, 5.772, 3.02], [-4.557, 0.006, 4.054], [-1.519, 0.006, 4.054], [0.0, 2.826, 4.864], [-3.038, 2.826, 4.864], [-4.557, 1.616, 4.931], [-1.519, 1.616, 4.931], [-4.559, 4.233, 5.054], [-1.522, 4.233, 5.059], [-6.069, 3.053, 6.891], [-3.048, 3.047, 6.898], [-6.08, 5.667, 7.028], [-3.051, 5.668, 7.011], [-4.564, 4.454, 7.033], [-1.53, 4.459, 7.032], [-6.055, 1.481, 7.885], [-3.042, 1.465, 7.891], [-1.506, 1.513, 8.95], [-4.553, 1.5, 9.006], [-1.547, 4.32, 8.976], [-4.58, 4.338, 9.01], [-6.108, 4.425, 9.993], [-3.056, 4.266, 10.014], [-1.431, 1.462, 10.852], [-4.451, 1.34, 10.93], [-2.865, 0.077, 10.923], [-6.035, 0.179, 11.094], [-3.238, 2.816, 11.186], [-0.304, 2.973, 11.142], [-0.54, 3.671, 12.578], [-2.732, 0.087, 12.601], [-2.833, 2.879, 12.839], [-1.841, 1.542, 12.797], [-4.17, 0.752, 12.826], [-5.479, 5.675, 12.958], [-5.295, 4.162, 13.064], [-1.993, 4.338, 13.01], [0.014, 0.602, 14.186], [-1.226, 1.396, 14.301], [-4.63, 1.165, 14.39], [-2.248, 4.202, 14.665], [-4.646, 3.757, 14.957], [-2.929, 2.225, 15.376], [-3.416, 0.041, 16.086], [-0.743, 3.039, 16.148], [-4.514, 2.172, 16.694], [-2.943, 3.693, 16.823], [-2.256, 1.594, 17.622], [-5.148, 4.343, 17.642], [-6.025, 2.156, 18.247], [-2.858, 5.182, 18.332], [-1.338, 3.7, 18.365], [-4.429, 0.721, 18.278], [-3.672, 2.937, 19.181], [-0.599, 0.032, 19.187], [-1.371, 2.209, 19.868], [-4.428, 5.131, 19.858], [-5.923, 3.653, 19.874], [-2.87, 0.752, 19.856], [-2.109, 4.384, 20.668], [-5.19, 1.462, 20.736], [-5.898, 5.128, 21.473], [-2.887, 2.203, 21.463], [-1.366, 0.763, 21.509], [-4.392, 3.655, 21.441], [-3.649, 0.013, 22.237], [-0.566, 2.952, 22.209], [-1.366, 5.126, 23.0], [-4.372, 2.18, 23.049], [-5.916, 0.773, 23.029], [-2.846, 3.635, 22.968]]}}, {"contact_face": "(110)", "contact_strains_percent": [5.7, -4.8], "area_angstrom2": 52.9, "formula": "Au12Be64Ga48O80", "electron_barrier_eV": -0.09, "hole_barrier_eV": 4.28, "interface_energy_J_per_m2": -3.95, "rough_electron_barriers_at_the_semiconductors_upper_and_lower_faces_from_the_field_in_its_middle_eV": [-0.56, 0.37], "k_mesh": [6, 4, 1], "largest_force_eV_per_angstrom": 0.126, "relaxation_settled": true, "thickest_mixed_layer_angstrom": 4.0, "contact_atoms": 76, "contact_atoms_over_3.6_angstrom_from_the_semiconductors": 40, "structure_from_the_learned_potential": {"lattice_angstrom": [[0.0, 5.808, 0.0], [-9.115, 0.0, 0.0], [1.136, 1.121, 40.584]], "species": ["Be", "Be", "Au", "Be", "Au", "Be", "Be", "Be", "Be", "Be", "Be", "Be", "Au", "Be", "Ga", "Au", "Be", "Be", "O", "Be", "O", "Be", "Be", "Be", "O", "O", "O", "O", "Ga", "Be", "Ga", "Be", "Be", "O", "O", "O", "O", "O", "O", "Ga", "Ga", "Ga", "Ga", "Ga", "Ga", "O", "O", "O", "O", "O", "O", "O", "O", "O", "O", "O", "O", "Ga", "Ga", "Ga", "Ga", "Ga", "Ga", "O", "O", "O", "O", "O", "O", "Ga", "Ga", "Ga", "Ga", "Ga", "Ga", "O", "O", "O", "O", "O", "O", "O", "O", "O", "O", "O", "O", "Ga", "Ga", "Ga", "Ga", "Ga", "Ga", "O", "O", "O", "O", "O", "O", "Ga", "Ga", "Ga", "Ga", "Ga", "Ga", "O", "O", "O", "O", "O", "O", "O", "O", "O", "O", "O", "Ga", "Ga", "O", "Ga", "Ga", "Ga", "Ga", "O", "O", "O", "O", "O", "O", "Ga", "Ga", "Ga", "Ga", "Ga", "Ga", "O", "O", "O", "O", "O", "O", "O", "Be", "Be", "Be", "Be", "O", "O", "O", "Ga", "O", "O", "O", "Be", "Be", "Be", "O", "Ga", "Ga", "Be", "Be", "Au", "Au", "Be", "Be", "Be", "Be", "Be", "Au", "Au", "Be", "Be", "Be", "Be", "Be", "Be", "Be", "Be", "Be", "Be", "Be", "Be", "Be", "Be", "Be", "Be", "Au", "Au", "Be", "Be", "Be", "Be", "Be", "Be", "Be", "Be", "Be", "Be", "Au", "Au", "Be", "Be", "Be", "Be"], "cartesian_positions_angstrom": [[-7.652, 3.684, -16.051], [-3.168, 3.636, -15.801], [-1.066, 5.188, -15.914], [-6.672, 1.571, -15.745], [-5.456, 5.226, -15.951], [-8.913, 1.564, -15.682], [-4.348, 1.605, -15.68], [-2.1, 1.565, -15.569], [-5.549, 3.109, -14.768], [-1.024, 3.144, -14.696], [-3.299, 5.786, -14.627], [-7.731, 5.609, -14.462], [-7.9, 3.179, -13.774], [-3.231, 2.287, -13.756], [-5.435, 0.913, -13.652], [-0.498, 0.887, -13.503], [-6.082, 4.635, -12.914], [-9.06, 4.603, -12.322], [-3.124, 2.846, -12.326], [-7.586, 1.093, -12.31], [-5.632, 3.761, -11.765], [-4.462, 2.789, -11.554], [-1.809, 2.894, -11.528], [-7.087, 3.274, -11.415], [-1.13, 4.322, -11.346], [-7.456, 1.779, -10.863], [-1.192, 1.626, -10.855], [-4.677, 1.644, -10.577], [-1.488, 5.675, -10.163], [-8.939, 1.732, -9.969], [-7.512, 5.012, -9.927], [-6.044, 1.544, -9.794], [-3.509, 1.444, -9.634], [-9.028, 0.206, -9.173], [-2.943, 0.111, -9.113], [-6.255, 0.198, -9.002], [-3.067, 2.786, -8.908], [-9.055, 2.876, -8.876], [-6.131, 2.858, -8.807], [-1.523, 2.915, -7.89], [-4.575, 3.019, -7.819], [-7.609, 2.929, -7.705], [-3.02, -0.02, -7.102], [-6.069, 0.008, -7.1], [-0.009, -0.018, -7.053], [-1.502, 4.568, -7.13], [-4.544, 4.621, -7.022], [-7.617, 4.596, -7.024], [-4.54, 1.38, -6.918], [-1.499, 1.346, -6.908], [-7.634, 1.336, -6.829], [-3.023, 0.147, -5.095], [-0.025, 0.142, -5.069], [-6.066, 0.152, -5.085], [-3.038, 2.77, -4.931], [0.0, 2.77, -4.931], [-6.076, 2.77, -4.931], [-1.519, 1.561, -4.864], [-7.596, 1.561, -4.864], [-4.557, 1.561, -4.864], [-3.038, 4.38, -4.054], [0.0, 4.38, -4.054], [-6.076, 4.38, -4.054], [-1.519, 4.423, -3.02], [-7.596, 4.423, -3.02], [-4.557, 4.423, -3.02], [-1.519, 1.426, -2.931], [-7.596, 1.426, -2.931], [-4.557, 1.426, -2.931], [0.0, 1.469, -1.897], [-6.076, 1.469, -1.897], [-3.038, 1.469, -1.897], [-1.519, 4.288, -1.087], [-7.596, 4.288, -1.087], [-4.557, 4.288, -1.087], [0.0, 3.079, -1.02], [-6.076, 3.079, -1.02], [-3.038, 3.079, -1.02], [0.0, 5.69, -0.913], [-6.076, 5.69, -0.913], [-3.038, 5.69, -0.913], [-1.519, 4.504, 0.913], [-7.596, 4.504, 0.913], [-4.557, 4.504, 0.913], [-1.519, 1.308, 1.02], [-7.596, 1.308, 1.02], [-4.557, 1.308, 1.02], [0.0, 0.099, 1.087], [-6.076, 0.099, 1.087], [-3.038, 0.099, 1.087], [-1.519, 2.918, 1.897], [-7.596, 2.918, 1.897], [-4.557, 2.918, 1.897], [0.0, 2.961, 2.931], [-6.076, 2.961, 2.931], [-3.038, 2.961, 2.931], [0.0, 5.772, 3.02], [-6.076, 5.772, 3.02], [-3.038, 5.772, 3.02], [-7.596, 0.006, 4.054], [-4.557, 0.006, 4.054], [-1.519, 0.006, 4.054], [0.0, 2.826, 4.864], [-6.076, 2.826, 4.864], [-3.038, 2.826, 4.864], [-7.596, 1.616, 4.931], [-4.557, 1.616, 4.931], [-1.519, 1.616, 4.931], [-7.592, 4.235, 5.09], [-4.545, 4.238, 5.095], [-1.534, 4.237, 5.094], [-0.007, 3.052, 6.921], [-6.061, 3.046, 6.933], [-3.05, 3.043, 6.962], [-6.062, 5.636, 7.042], [-0.01, 5.624, 7.047], [-7.589, 4.44, 7.035], [-1.534, 4.437, 7.04], [-3.045, 5.65, 7.115], [-4.554, 4.435, 7.053], [-0.025, 1.453, 7.811], [-6.033, 1.452, 7.846], [-3.058, 1.472, 7.931], [-7.596, 1.442, 8.855], [-1.5, 1.51, 8.963], [-4.579, 1.465, 9.028], [-7.585, 4.312, 9.03], [-1.521, 4.332, 9.048], [-4.573, 4.35, 9.09], [-9.112, 4.36, 10.007], [-3.03, 4.442, 10.052], [-6.093, 4.299, 10.08], [-7.555, 1.472, 10.69], [-1.495, 1.489, 10.851], [-4.561, 1.575, 10.962], [-0.006, 0.177, 11.001], [-6.113, 2.698, 11.043], [-2.986, 2.829, 11.048], [-3.067, 0.217, 11.058], [-8.957, 2.744, 11.088], [-6.262, 5.83, 11.208], [-1.288, 4.143, 12.5], [-0.528, 5.499, 12.58], [-9.012, 3.401, 12.626], [-6.866, 5.64, 12.694], [-3.106, 0.312, 12.796], [-4.126, 1.62, 12.932], [-1.526, 0.899, 12.996], [-8.11, 4.766, 13.01], [-2.87, 3.254, 13.03], [-3.893, 4.78, 13.284], [-6.609, 1.007, 13.614], [-8.762, 2.522, 13.927], [-5.206, 1.478, 14.08], [-1.065, 1.742, 14.384], [-7.74, 1.496, 14.54], [-2.245, 2.739, 14.699], [-4.798, 4.531, 14.942], [-8.125, 4.156, 14.956], [-3.222, 2.677, 15.884], [-5.599, 2.815, 16.069], [-8.944, 0.487, 16.284], [-4.49, 0.727, 16.391], [-6.588, 4.966, 16.479], [-6.837, 1.295, 17.15], [-2.021, 1.207, 17.157], [-4.289, 4.172, 17.217], [-8.942, 3.974, 17.226], [-2.109, 3.386, 18.326], [-6.585, 3.397, 18.335], [-0.976, 5.536, 18.314], [-3.235, 5.619, 18.336], [-7.787, 5.55, 18.351], [-5.53, 5.613, 18.369], [-9.04, 1.857, 18.36], [-4.23, 2.019, 18.394], [-4.338, 4.103, 19.397], [-8.955, 4.054, 19.373], [-2.063, 1.207, 19.387], [-6.705, 1.227, 19.394], [-6.612, 4.88, 20.434], [-2.062, 4.864, 20.44], [-3.227, 2.658, 20.486], [-7.789, 2.668, 20.483], [-5.503, 2.66, 20.47], [-0.946, 2.652, 20.496], [-8.93, 0.475, 20.492], [-4.378, 0.497, 20.492], [-6.668, 1.197, 21.547], [-2.086, 1.208, 21.568], [-4.364, 4.099, 21.55], [-8.936, 4.083, 21.564], [-8.891, 1.949, 22.626], [-4.304, 1.966, 22.589], [-5.524, 5.571, 22.614], [-0.962, 5.563, 22.616], [-7.782, 5.551, 22.639], [-3.218, 5.58, 22.606], [-2.104, 3.406, 22.63], [-6.652, 3.359, 22.601], [-8.962, 4.074, 23.722], [-4.351, 4.11, 23.682], [-6.684, 1.169, 23.793], [-2.094, 1.214, 23.761]]}, "structure_relaxed_in_r2scan": {"lattice_angstrom": [[0.0, 5.808, 0.0], [-9.115, 0.0, 0.0], [1.109, 1.16, 40.614]], "species": ["Be", "Be", "Au", "Be", "Au", "Be", "Be", "Be", "Be", "Be", "Be", "Be", "Au", "Be", "Ga", "Au", "Be", "Be", "O", "Be", "O", "Be", "Be", "Be", "O", "O", "O", "O", "Ga", "Be", "Ga", "Be", "Be", "O", "O", "O", "O", "O", "O", "Ga", "Ga", "Ga", "Ga", "Ga", "Ga", "O", "O", "O", "O", "O", "O", "O", "O", "O", "O", "O", "O", "Ga", "Ga", "Ga", "Ga", "Ga", "Ga", "O", "O", "O", "O", "O", "O", "Ga", "Ga", "Ga", "Ga", "Ga", "Ga", "O", "O", "O", "O", "O", "O", "O", "O", "O", "O", "O", "O", "Ga", "Ga", "Ga", "Ga", "Ga", "Ga", "O", "O", "O", "O", "O", "O", "Ga", "Ga", "Ga", "Ga", "Ga", "Ga", "O", "O", "O", "O", "O", "O", "O", "O", "O", "O", "O", "Ga", "Ga", "O", "Ga", "Ga", "Ga", "Ga", "O", "O", "O", "O", "O", "O", "Ga", "Ga", "Ga", "Ga", "Ga", "Ga", "O", "O", "O", "O", "O", "O", "O", "Be", "Be", "Be", "Be", "O", "O", "O", "Ga", "O", "O", "O", "Be", "Be", "Be", "O", "Ga", "Ga", "Be", "Be", "Au", "Au", "Be", "Be", "Be", "Be", "Be", "Au", "Au", "Be", "Be", "Be", "Be", "Be", "Be", "Be", "Be", "Be", "Be", "Be", "Be", "Be", "Be", "Be", "Be", "Au", "Au", "Be", "Be", "Be", "Be", "Be", "Be", "Be", "Be", "Be", "Be", "Au", "Au", "Be", "Be", "Be", "Be"], "cartesian_positions_angstrom": [[-7.795, 3.657, -16.065], [-3.212, 3.624, -15.813], [-0.958, 5.168, -16.061], [-6.647, 1.538, -15.772], [-5.401, 5.158, -15.877], [-8.885, 1.58, -15.748], [-4.303, 1.546, -15.594], [-2.068, 1.586, -15.622], [-5.555, 3.054, -14.784], [-0.945, 3.152, -14.753], [-2.992, 5.771, -14.624], [-7.822, 5.586, -14.484], [-7.883, 3.107, -13.783], [-3.132, 2.175, -13.732], [-5.6, 0.942, -13.624], [-0.679, 0.843, -13.606], [-6.084, 4.556, -12.995], [-9.205, 4.652, -12.442], [-3.115, 2.799, -12.326], [-7.827, 1.187, -12.285], [-5.619, 3.746, -11.792], [-4.47, 2.756, -11.583], [-1.802, 2.841, -11.53], [-7.096, 3.243, -11.498], [-1.127, 4.261, -11.318], [-7.519, 1.795, -10.808], [-1.272, 1.645, -10.689], [-4.661, 1.67, -10.519], [-1.478, 5.641, -10.17], [-8.974, 1.741, -9.896], [-7.472, 5.049, -10.005], [-6.044, 1.564, -9.775], [-3.442, 1.463, -9.639], [-9.038, 0.186, -9.112], [-2.93, 0.108, -9.076], [-6.257, 0.212, -8.976], [-3.064, 2.792, -8.839], [-9.058, 2.88, -8.799], [-6.135, 2.868, -8.771], [-1.523, 2.928, -7.852], [-4.58, 3.024, -7.81], [-7.6, 2.953, -7.68], [-3.022, -0.019, -7.114], [-6.07, 0.014, -7.101], [-0.002, -0.014, -7.081], [-1.505, 4.569, -7.055], [-4.549, 4.621, -6.981], [-7.607, 4.602, -6.945], [-4.546, 1.382, -6.878], [-1.502, 1.347, -6.866], [-7.628, 1.346, -6.8], [-3.028, 0.158, -5.052], [-0.022, 0.156, -5.032], [-6.064, 0.166, -5.037], [-3.038, 2.77, -4.931], [0.0, 2.77, -4.931], [-6.076, 2.77, -4.931], [-1.519, 1.561, -4.864], [-7.596, 1.561, -4.864], [-4.557, 1.561, -4.864], [-3.038, 4.38, -4.054], [0.0, 4.38, -4.054], [-6.076, 4.38, -4.054], [-1.519, 4.423, -3.02], [-7.596, 4.423, -3.02], [-4.557, 4.423, -3.02], [-1.519, 1.426, -2.931], [-7.596, 1.426, -2.931], [-4.557, 1.426, -2.931], [0.0, 1.469, -1.897], [-6.076, 1.469, -1.897], [-3.038, 1.469, -1.897], [-1.519, 4.288, -1.087], [-7.596, 4.288, -1.087], [-4.557, 4.288, -1.087], [0.0, 3.079, -1.02], [-6.076, 3.079, -1.02], [-3.038, 3.079, -1.02], [0.0, 5.69, -0.913], [-6.076, 5.69, -0.913], [-3.038, 5.69, -0.913], [-1.519, 4.504, 0.913], [-7.596, 4.504, 0.913], [-4.557, 4.504, 0.913], [-1.519, 1.308, 1.02], [-7.596, 1.308, 1.02], [-4.557, 1.308, 1.02], [0.0, 0.099, 1.087], [-6.076, 0.099, 1.087], [-3.038, 0.099, 1.087], [-1.519, 2.918, 1.897], [-7.596, 2.918, 1.897], [-4.557, 2.918, 1.897], [0.0, 2.961, 2.931], [-6.076, 2.961, 2.931], [-3.038, 2.961, 2.931], [0.0, 5.772, 3.02], [-6.076, 5.772, 3.02], [-3.038, 5.772, 3.02], [-7.596, 0.006, 4.054], [-4.557, 0.006, 4.054], [-1.519, 0.006, 4.054], [0.0, 2.826, 4.864], [-6.076, 2.826, 4.864], [-3.038, 2.826, 4.864], [-7.596, 1.616, 4.931], [-4.557, 1.616, 4.931], [-1.519, 1.616, 4.931], [-7.594, 4.227, 5.051], [-4.548, 4.229, 5.054], [-1.531, 4.228, 5.053], [-0.008, 3.048, 6.88], [-6.063, 3.046, 6.888], [-3.047, 3.042, 6.911], [-6.063, 5.649, 6.978], [-0.01, 5.637, 6.98], [-7.588, 4.448, 7.038], [-1.533, 4.443, 7.041], [-3.041, 5.665, 7.034], [-4.552, 4.445, 7.056], [-0.026, 1.448, 7.814], [-6.031, 1.451, 7.843], [-3.056, 1.467, 7.925], [-7.594, 1.44, 8.833], [-1.502, 1.508, 8.943], [-4.575, 1.464, 8.996], [-7.586, 4.32, 8.996], [-1.526, 4.343, 9.012], [-4.568, 4.357, 9.043], [-9.114, 4.345, 10.002], [-3.035, 4.422, 10.053], [-6.086, 4.298, 10.07], [-7.551, 1.46, 10.687], [-1.505, 1.474, 10.865], [-4.564, 1.557, 10.985], [-0.012, 0.173, 10.96], [-6.102, 2.683, 10.99], [-2.994, 2.812, 11.022], [-3.08, 0.202, 11.032], [-8.945, 2.74, 11.065], [-6.25, 5.825, 11.2], [-1.283, 4.128, 12.469], [-0.529, 5.487, 12.557], [-9.002, 3.401, 12.604], [-6.861, 5.644, 12.694], [-3.116, 0.29, 12.805], [-4.122, 1.596, 12.933], [-1.525, 0.886, 12.955], [-8.128, 4.792, 12.985], [-2.852, 3.236, 13.044], [-3.88, 4.752, 13.256], [-6.615, 1.031, 13.584], [-8.759, 2.525, 13.886], [-5.202, 1.462, 14.111], [-1.034, 1.702, 14.397], [-7.768, 1.48, 14.516], [-2.225, 2.703, 14.696], [-4.858, 4.501, 14.902], [-8.213, 4.199, 14.955], [-3.238, 2.659, 15.86], [-5.497, 2.766, 16.097], [-8.96, 0.484, 16.25], [-4.486, 0.686, 16.36], [-6.576, 4.976, 16.469], [-6.837, 1.306, 17.13], [-2.027, 1.19, 17.096], [-4.284, 4.2, 17.19], [-8.937, 4.0, 17.217], [-2.06, 3.364, 18.316], [-6.617, 3.407, 18.329], [-0.961, 5.544, 18.27], [-3.238, 5.625, 18.316], [-7.792, 5.587, 18.312], [-5.521, 5.633, 18.354], [-8.976, 1.871, 18.29], [-4.166, 2.03, 18.262], [-4.324, 4.119, 19.376], [-8.933, 4.077, 19.356], [-2.06, 1.201, 19.359], [-6.705, 1.25, 19.368], [-6.633, 4.887, 20.405], [-2.079, 4.873, 20.387], [-3.236, 2.665, 20.455], [-7.772, 2.679, 20.495], [-5.498, 2.677, 20.447], [-0.926, 2.653, 20.476], [-8.91, 0.504, 20.468], [-4.376, 0.518, 20.503], [-6.618, 1.208, 21.535], [-2.102, 1.22, 21.568], [-4.358, 4.11, 21.544], [-8.933, 4.11, 21.516], [-9.017, 1.992, 22.589], [-4.329, 1.961, 22.611], [-5.512, 5.566, 22.66], [-0.983, 5.574, 22.578], [-7.746, 5.555, 22.607], [-3.214, 5.574, 22.632], [-2.088, 3.428, 22.58], [-6.63, 3.354, 22.612], [-8.97, 4.082, 23.681], [-4.322, 4.099, 23.714], [-6.664, 1.181, 23.799], [-2.078, 1.243, 23.776]]}}], "notes_on_the_results": {"notes": ["in cells 1 and 2 one or more of the contact's atoms have at least four O neighbours, as in their oxide, which the mixed layer's thickness can miss; the barrier is that of this reacted interface", "in cells 1 and 2 the two interfaces together hold much more O than the semiconductor's formula gives, as the search could add and remove atoms; a real contact with less O to draw on could have another barrier", "at electron barriers under 0.31 eV the Fermi level is inside r²SCAN's own conduction band, whose electrons may hold the barrier up", "in all of its cells the two crystals have mixed, so the interface isn't abrupt: the barrier there is that of the mixed layer found, and not of the contact's own crystal and face, and the interface energy includes the heat of that reaction, as far as this thin cell and short search let it go", "the search could add or remove atoms at the chemical potentials given, as if from a reservoir, and the interface energy includes what that gained; had the two crystals been their only source, with pure elements left over, the same cells would give −1.79 J/m², or less if those elements reacted in turn", "the valence edge is the highest level on the k-mesh, without spin–orbit coupling, so the gap and the hole barrier may be a little over this method's converged values"]}, "run_times": ["structure search with the learned potential PET-MAD, 2 runs (144 to 204 atoms): 718 to 1,145 s each on 16 vCPUs (AMD EPYC).", "r²SCAN relaxation, 2 runs (144 to 204 atoms): 348 to 427 s each on 16 vCPUs (Intel Xeon).", "r²SCAN single point (144 atoms): 994 s on 16 vCPUs (Intel Xeon).", "r²SCAN single point (204 atoms): 308 s on 16 vCPUs (Intel Xeon)."]}